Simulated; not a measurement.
{"formula": "MnRh3In2", "space_group": "P-3m1", "property": "optical response and colour of a metal", "method": {"name": "r²SCAN", "program": "dft", "known_error": "In our tests on 21 metals, its reflectance near 633 nm missed the measured one by 4 percentage points in the median, but by 19 to 28 in copper, TiN and AuAl₂, and in an earlier test by 38 in VN."}, "notes": ["The spectrum is that of independent particles, without local fields or spin–orbit coupling. The free electrons' damping isn't calculated, but taken as 0.1 eV. The transitions between bands are smeared by 0.1 eV, and their lifetimes, which would smooth peaks and dips, are left out.", "A reflectance is a flat surface's at normal incidence, and the colour is that of its mirror reflection in daylight. They and ε are means over polarisations. The film is free-standing and has that mean ε, and the sunlight is AM1.5G. The sphere is far smaller than the wavelength, and a value for a range is a mean over photon energy.", "These are the figures of the magnetic order that is given, and can change much with that order. The plasma energy and colour can be far off if the moments are false.", "The lowest plasmon is taken as the first energy at which ε₁ rises through zero with an ε₂ under 2, or under 5 if that zero is sharp. The strongest peak of energy loss can lie far higher. Over 8 eV ε₁ often grazes zero, so the plasmon can be many eV wide, and another zero could have counted. Its energy hasn't been tested against measurement.", "The remaining notes are on the crystal's structure and ground state.", "r²SCAN can give a metal moments that are too large, or that the real one lacks, and can choose the wrong order."], "values": {"unscreened_plasma_energy_of_free_electrons_eV": 4.35, "least_unscreened_plasma_energy_over_polarisations_eV": 3.87, "polarisation_of_plasmon_and_onset": "across c", "lowest_plasmon_eV": 12.86, "interband_onset_eV": null, "reflectance_percent": {"450 nm": 46, "550 nm": 50, "633 nm": 52, "650 nm": 52}, "permittivity_at_633_nm": {"ε1": 0.85, "ε2": 19}, "interband_ε2": {"0.5 eV": 23, "0.75 eV": 27, "1 eV": 30, "1.25 eV": 25, "1.5 eV": 21, "2 eV": 18, "3 eV": 12, "5 eV": 7.6}, "colour_CIELAB": {"L*": 76, "a*": 1, "b*": 4, "C*": 4}, "sunlight_absorbed_by_an_opaque_piece_percent": 46, "daylight_through_a_10_nm_film_percent": 27, "width_of_hyperbolic_range_eV": 0.0, "absorption_of_a_small_sphere_in_water_um2_per_um3": {"400 to 700 nm": 17, "700 to 1350 nm": 5.9}, "mean_interband_ε2_from_800_to_2500_nm": 26}, "structure": {"cell": {"a": 4.456, "c": 5.471}, "sites": [["Mn", "1a", 0, 0, 0], ["Rh", "1b", 0, 0, 0.5], ["Rh", "2d", "1/3", "2/3", 0.1684], ["In", "2d", "1/3", "2/3", 0.6776]], "relaxed_in": "r²SCAN", "starting_structure": "a guess, made by putting other elements into another crystal's structure, and relaxing or resizing it with learned potentials"}, "ground_state": {"method": "r²SCAN", "program": "dft", "energy_above_hull_meV_per_atom": 0, "magnetic_order": "ferromagnetic"}, "notes_on_the_results": {"notes": ["The free electrons' plasma energy is 4.35 eV (4.6 across c and 3.9 along c). The plasmon is given for light polarised across c, where the crystal conducts best. That polarisation's ε₁ first rises through zero at 1.42 eV, but with an ε₂ of 21 that is too damped to count as a plasmon. The lowest zero that is sharp, or has little loss, is the plasmon at 12.86 eV.", "Up to 8 eV, the mean ε₂ of the transitions between bands has a local peak of 31 at 1.0 eV. For light polarised across c, the ε₂ of the transitions between bands is already over 1 at 0.3 eV, the lowest energy that is looked at, so no onset is given. A clear window, in which it stays under 1 just above the plasmon, is looked for only where the plasmon lies under 5 eV.", "At 633 nm, depending on the polarisation, it reflects 51% across c and 53% along c, a contrast of 2 points.", "The absorption of a small sphere of it in water has no strong, clear peak between 0.5 and 5 eV, but rises to 56 μm² per μm³ by 5 eV. The sphere's plasmon needs ε₁ near −3.5 and a small ε₂.", "From 0.70 eV to 1.41 eV, ε₁ is negative for one polarisation and positive for another, and that is the widest of several such stretches. But to count as hyperbolic it has to be larger in size than ε₂ in both, and no such range is 0.05 eV wide. Within that stretch it comes nearest at 0.78 eV, where ε is −4.2 + 31i across c and 4.6 + 34i along c."]}, "run_times": {"this_property": ["r²SCAN single point with independent-particle optics (6 atoms, 1,152 k-points, 99 bands, k·p interpolation between the k-points, spin-polarised): 2.6 min on 4 vCPUs (AMD EPYC)."]}}